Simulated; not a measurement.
{"formula": "BaClF", "space_group": "P4/nmm", "property": "relaxed structure and ground state", "method": {"name": "vdW-DF-cx", "program": "VASP 6.6.1", "in_general": "The crystal is relaxed with density functional theory in VASP, a plane-wave PAW code, using vdW-DF-cx, a nonlocal van der Waals functional, with spin. DFT starts from a learned potential's guess (PET-MAD or PET-OMat) where that lies near the starting structure, and from the starting structure too where the guess goes far. A few collinear magnetic orders are tried wherever a moment survives, and the relaxation keeps the starting symmetry unless such an order lowers it. All this is at 0 K, for perfectly ordered crystals, without zero-point energy, spin–orbit coupling or a Hubbard U. VASP gives the energies, forces and stresses, and our own optimiser moves the atoms and the cell, with the stress corrected for the finite cutoff."}, "structure": {"origin_choice": 2, "cell": {"a": 4.354, "c": 7.193}, "sites": [["Ba", "2c", 0.25, 0.25, 0.206], ["Cl", "2c", 0.25, 0.25, 0.6479], ["F", "2a", 0.75, 0.25, 0]], "relaxed_in": "vdW-DF-cx", "starting_structure": "a measured one from the Crystallography Open Database", "before_relaxation": {"space_group": "P4/nmm", "origin_choice": 2, "cell": {"a": 4.394, "c": 7.225}, "sites": [["Ba", "2c", 0.25, 0.25, 0.2049], ["Cl", "2c", 0.25, 0.25, 0.6472], ["F", "2a", 0.75, 0.25, 0]]}}, "values": {"volume_Å3_per_atom": 22.73, "density_g_per_cm3": 4.67, "formation_energy_eV_per_atom": -3.455, "band_gap_eV": 5.35, "least_direct_gap_eV": 5.35, "magnetic_order": "none"}, "measured": ["Measured at an unlisted temperature: a = 4.394 Å and c = 7.225 Å (Sauvage, Acta Crystallographica B, 1974; COD 9013891). The relaxed volume is 2.2% smaller. In the measured cell, the relaxed fractional coordinates put every atom within 0.01 Å of its measured place."], "notes_on_the_results": {"notes": ["Relaxed BaClF: space group P4/nmm, 6 atoms in the primitive cell, 22.73 Å³ per atom, 4.67 g/cm³", "Neighbours: Ba has 4 F at 2.63 Å and 5 Cl (1 at 3.18 and 4 at 3.25 Å) [1 more Cl at 4.01 Å]. Cl has 5 Ba (1 at 3.18 and 4 at 3.25 Å). F has 4 Ba at 2.63 Å.", "Formation energy: −3.455 eV per atom, from bcc Ba (space group Im-3m), Cl₂ molecules and F₂ molecules.", "Magnetism: no moments survive from a start with parallel spins.", "Band gap (vdW-DF-cx): 5.35 eV, direct, at Γ."]}, "run_times": {"this_calculation": ["VASP, vdW-DF-cx single point, 2 runs (6 atoms): 30 s (36 k-points, spin-polarised, light settings) and 41 s (150 k-points) on 16 vCPUs (AMD EPYC).", "The learned potential PET-OMat, finite-difference Hessian to precondition DFT's relaxation (6 atoms): 10 s on 4 vCPUs (AMD EPYC).", "VASP, vdW-DF-cx relaxation (6 atoms, 36 k-points, 3 steps): 58 s on 16 vCPUs (AMD EPYC).", "VASP, vdW-DF-cx single point with band energies (6 atoms, 64 k-points, bands at 66 k-points): 56 s on 16 vCPUs (AMD EPYC).", "Together these used 50 vCPU-minutes."]}}